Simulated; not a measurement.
{"material": "amorphous Ge₃₆Se₃₂Te₃₂", "family": "selector and phase-change alloys", "design": {"base": "Ge", "second": "Te", "second_percent": 32, "third": "Se", "third_percent": 32, "fourth": null, "fourth_percent": 0}, "nominal_atomic_percent": {"Ge": 36.0, "Se": 32.0, "Te": 32.0}, "method": "One cell of this glass, which learned potentials quenched from the melt and DFT then relaxed. One cell's values scatter about the glass's. The melts were cooled under a load, which was chosen to bring six trial glasses near their measured densities. So fast a quench leaves more disorder than a real glass has, and the composition may really crystallise or unmix. VASP then calculated the cells in r²SCAN+rVV10 at one k-point, without spin. A cell counts as relaxed if no force is over 0.15 eV/Å. A learned potential proposes how the ions follow a strain or a field, and directions in which it slides are pinned. That can leave one cell's modulus a fifth too high. The moduli are Voigt's averages, an upper bound. Neighbours are counted within 0.4 Å of the sum of their covalent radii but not across four-membered rings, and their means are over the atoms. The mean bond length averages each kind of bond's median. The formation energy is from the elements' crystals and molecules, whose runs had their own cutoff and k-meshes, with no correction. The electrons' responses are plain r²SCAN's. The spectrum is of independent electrons on a finer mesh, with the empty bands raised by HSE06's shift. Tauc's line is fitted where α is 100,000 to 400,000 per cm. The index is at 1550 nm, from that spectrum alone. The index leaves out the defects' absorption, below the Tauc gap or under 0.25 eV in r²SCAN. A nearly gapless cell's index can be a fifth from the others'.", "check_against_measurements": {"summary": "Against measurements on chalcogenide films and glasses, this method's mean error, and its root-mean-square error in a change, were: density 3% low and 4% (32 cases, and 1 with no value); Young's modulus 14% low and 20% (32 cases); index 7% high and 11% (18 cases); dielectric constant κ 4% high and 24% (8 cases, and 2 with no value); Tauc gap 22% low and 29% (27 cases). Over amorphous materials of all sorts, they were 1% high and 2% for 50 bond lengths, and 1% high and 13% for 53 coordination numbers. Between like materials the Tauc gap did no better than predicting no change. There were too few cases to judge dielectric constant κ. No formation energy or thermal conductivity was compared.", "properties": {"density": {"bar": "met", "least_change_taken_as_resolved": "10%"}, "Young's modulus": {"bar": "missed, with an error in a change of 20%, against a bar of 13% and 44% for predicting no change", "least_change_taken_as_resolved": "22%"}, "refractive index": {"bar": "missed, with an error in a change of 11%, against a bar of 3.5% and 22% for predicting no change", "least_change_taken_as_resolved": "13%"}, "mean bond length": {"bar": "missed, with an error in a change of 2.7% among films, against a bar of 2% and 22% for predicting no change", "least_change_taken_as_resolved": "4%"}, "mean coordination number": {"bar": "missed, with an error in a change of 13% (15% among films), against a bar of 10% and 69% for predicting no change", "least_change_taken_as_resolved": "17%"}}, "failed": {"Tauc gap, between like materials": "an error in a change of 29%, against a bar of 9% and 24% for predicting no change"}}, "atoms_in_the_cell": {"Ge": 36, "Se": 32, "Te": 32}, "density_g_per_cm3": 4.76, "youngs_modulus_gpa": 18.267, "mean_coordination": 2.7, "mean_bond_length_angstrom": 2.518, "formation_energy_ev_per_atom": -0.066, "bulk_modulus_gpa": 14.459, "shear_modulus_gpa": 7.083, "failures": [], "structure_from_the_learned_potential": {"cubic_cell_side_angstrom": 14.701, "positions_angstrom": {"Ge": [[2.244, 14.141, 4.117], [1.784, 2.698, 1.06], [11.576, 0.748, 12.335], [5.491, 12.73, 3.501], [10.904, 12.943, 4.126], [6.149, 0.572, 1.035], [2.719, 1.401, 12.385], [6.057, 9.364, 4.92], [10.141, 9.591, 5.595], [1.958, 2.323, 6.272], [2.489, 8.359, 5.161], [6.955, 8.797, 8.0], [7.168, 11.885, 10.756], [11.943, 3.623, 2.264], [4.563, 5.645, 5.065], [10.419, 6.488, 0.632], [14.04, 7.525, 10.825], [10.202, 14.639, 1.311], [5.571, 1.484, 5.04], [3.461, 7.247, 12.917], [14.355, 10.497, 8.664], [3.353, 4.765, 13.228], [8.371, 8.62, 12.886], [1.133, 4.359, 4.717], [13.656, 10.703, 4.46], [14.536, 4.535, 8.488], [4.114, 13.219, 11.759], [13.408, 13.142, 10.904], [2.284, 6.46, 1.665], [12.545, 7.089, 5.327], [6.483, 6.581, 10.515], [7.592, 4.088, 7.256], [9.518, 2.253, 9.045], [1.521, 10.657, 11.879], [7.178, 5.08, 13.733], [9.679, 13.368, 9.577]], "Se": [[6.872, 10.798, 3.273], [7.75, 14.207, 10.667], [2.364, 14.447, 10.703], [4.832, 8.228, 11.216], [8.417, 0.344, 14.548], [14.478, 12.039, 12.69], [6.984, 14.35, 4.422], [3.63, 12.354, 4.905], [2.837, 3.532, 11.283], [5.129, 10.068, 6.95], [13.567, 12.723, 8.576], [2.448, 6.139, 6.338], [4.98, 11.979, 9.886], [7.166, 2.152, 8.579], [3.702, 8.036, 0.496], [11.2, 8.268, 7.202], [13.571, 0.804, 11.015], [6.929, 7.383, 14.326], [1.174, 2.582, 8.567], [1.897, 10.463, 9.537], [4.736, 7.795, 3.722], [0.958, 0.149, 5.972], [13.099, 12.92, 5.024], [3.386, 4.755, 2.983], [6.675, 4.455, 11.485], [12.828, 9.454, 10.144], [14.699, 9.641, 6.425], [8.041, 8.216, 5.747], [5.166, 13.029, 1.196], [1.013, 1.153, 13.975], [9.578, 11.888, 5.876], [8.63, 7.61, 10.759]], "Te": [[10.792, 8.606, 13.857], [0.747, 10.752, 2.512], [14.453, 2.536, 2.862], [3.65, 1.465, 3.257], [0.881, 8.276, 12.897], [13.406, 4.397, 6.17], [8.982, 7.024, 2.739], [10.58, 12.081, 1.696], [10.803, 0.292, 7.912], [5.181, 3.836, 0.177], [9.462, 4.182, 14.585], [10.509, 5.399, 4.397], [0.822, 13.446, 2.046], [12.831, 5.924, 1.217], [1.027, 5.046, 14.446], [11.599, 9.281, 3.45], [5.244, 0.67, 12.953], [10.04, 4.565, 8.028], [0.58, 7.457, 3.348], [9.718, 2.414, 11.639], [3.435, 11.362, 13.455], [7.282, 3.468, 4.707], [8.917, 10.879, 9.095], [10.967, 12.865, 11.889], [12.291, 1.056, 0.12], [12.106, 6.088, 11.741], [7.521, 11.074, 13.206], [10.413, 0.793, 3.801], [12.76, 3.854, 10.238], [1.066, 6.758, 9.063], [5.83, 6.016, 8.005], [4.339, 1.756, 7.283]]}}, "structure_relaxed_by_dft": {"cubic_cell_side_angstrom": 14.764, "positions_angstrom": {"Ge": [[2.235, 14.273, 4.012], [1.568, 2.564, 1.239], [11.527, 0.88, 12.453], [5.492, 12.859, 3.347], [10.986, 13.063, 4.215], [6.639, 0.889, 1.887], [2.71, 1.471, 12.413], [6.046, 9.644, 5.006], [9.989, 9.747, 5.523], [2.003, 2.15, 6.425], [2.482, 7.915, 5.715], [6.747, 9.009, 8.265], [7.024, 11.941, 10.628], [11.743, 3.57, 2.182], [5.035, 5.961, 4.795], [10.374, 6.638, 0.611], [14.431, 7.319, 10.965], [10.472, 0.145, 1.469], [5.465, 1.444, 5.107], [3.833, 7.593, 13.045], [14.236, 10.323, 8.87], [3.477, 4.958, 13.313], [8.35, 8.584, 12.789], [1.432, 4.109, 4.787], [13.691, 10.687, 4.668], [0.029, 4.418, 8.469], [3.969, 13.319, 11.721], [13.281, 13.135, 11.122], [2.525, 6.47, 1.851], [12.381, 7.241, 5.352], [6.81, 6.612, 10.29], [7.693, 4.094, 7.013], [9.586, 2.268, 8.929], [1.361, 10.618, 12.085], [7.113, 5.084, 13.666], [9.667, 13.373, 9.694]], "Se": [[6.789, 10.898, 3.152], [7.667, 14.258, 10.64], [2.111, 14.517, 10.826], [5.352, 8.496, 10.345], [8.546, 0.568, 0.22], [14.169, 11.751, 12.818], [7.042, 14.458, 4.323], [3.711, 12.587, 4.861], [2.67, 3.658, 11.446], [5.115, 10.366, 7.042], [13.3, 12.506, 8.829], [2.977, 5.445, 6.299], [4.802, 12.094, 9.828], [7.249, 2.217, 8.436], [3.49, 8.278, 0.638], [11.129, 8.579, 7.191], [13.507, 0.735, 11.06], [6.711, 7.414, 14.15], [1.181, 2.365, 8.696], [1.716, 10.474, 9.733], [4.357, 8.344, 3.957], [0.953, 0.027, 5.935], [13.133, 12.912, 5.212], [4.199, 5.0, 2.696], [6.374, 4.614, 11.455], [12.831, 8.885, 10.141], [0.048, 9.688, 6.603], [7.984, 8.372, 5.608], [5.26, 13.665, 1.169], [1.05, 1.139, 14.062], [9.461, 12.054, 5.784], [9.005, 7.373, 10.852]], "Te": [[10.644, 8.807, 13.97], [0.809, 10.669, 2.791], [14.08, 2.307, 2.796], [3.572, 1.672, 3.285], [0.929, 8.205, 13.096], [13.788, 4.413, 6.101], [8.878, 7.202, 2.664], [10.856, 12.318, 1.739], [10.876, 0.195, 8.015], [5.307, 3.478, 14.653], [9.506, 4.408, 14.363], [10.265, 5.597, 4.461], [0.777, 13.311, 2.061], [12.75, 5.883, 1.233], [1.241, 5.002, 0.049], [11.63, 9.374, 3.482], [5.19, 0.65, 12.8], [10.174, 4.559, 7.778], [0.789, 7.294, 3.625], [9.692, 2.504, 11.509], [3.36, 11.46, 13.469], [7.078, 3.459, 4.516], [8.854, 10.905, 9.028], [10.843, 13.038, 12.124], [12.487, 1.392, 0.201], [13.076, 5.464, 12.174], [7.449, 11.028, 13.051], [10.534, 0.868, 3.998], [12.676, 3.96, 9.923], [1.385, 6.548, 9.18], [6.103, 6.106, 7.827], [4.368, 1.506, 7.441]]}}, "run_times": ["melt and quench on a learned NEP in LAMMPS, and an anneal on PET-MAD-S 1.6, 6 runs (100 atoms): 980 to 1,130 s each on 4 vCPUs (AMD EPYC).", "r²SCAN+rVV10 relaxation in VASP, 6 runs (100 atoms): 590 to 2,895 s each on 16 vCPUs (AMD EPYC).", "r²SCAN response to a field in VASP, 4 runs (100 atoms): 1,238 to 2,182 s each on 16 vCPUs (AMD EPYC, Intel Xeon).", "r²SCAN+rVV10 force constants in VASP, 4 runs (100 atoms): 425 to 719 s each on 16 vCPUs (AMD EPYC, Intel Xeon).", "r²SCAN+rVV10 elastic constants in VASP, 6 runs (100 atoms): 661 to 1,434 s each on 16 vCPUs (AMD EPYC, Intel Xeon).", "HSE06 levels in VASP, 4 runs (100 atoms): 146 to 320 s each on 16 vCPUs (AMD EPYC).", "r²SCAN optical spectrum in VASP, 4 runs (100 atoms): 413 to 926 s each on 16 vCPUs (AMD EPYC)."]}